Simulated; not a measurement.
{"formula": "KAg2AsO4", "space_group": "I-42m", "property": "second-order optical susceptibility", "method": {"name": "r²SCAN perturbation theory to third order, for the electrons at low frequency with the ions held", "program": "The DFT code, with our own scripts for the figures over directions", "known_error": "In our tests on CdTe, ZnGeP₂, GaAs and ZnO, whose gaps in r²SCAN are under 1.5 eV, the largest entries were 1.2, 1.2, 1.35 and 3.2 times those measured with infrared light (ZnO's by Zu et al., arXiv:2304.14532), and a smaller entry was far rougher."}, "notes": ["The response has local fields but no excitons, and keeps r²SCAN's own gap, which is about 0.7 eV on its k-mesh, though a mesh can miss the band edges.", "d is half of χ⁽²⁾, in Voigt's notation with x, y and z along a, b and c. Symmetry, and Kleinman's at low frequency, gives the entries that aren't listed, and all change sign in the inverted crystal.", "A powder's d is Kurtz and Perry's root mean square over orientations, which ignores phase matching. The largest d is a size, without its sign.", "The remaining notes are on the crystal's structure and ground state.", "r²SCAN puts Cu's and Ag's filled d levels too high, so such a compound's gap is typically 0.8 to 1.5 eV too narrow, and can close."], "caution": "Some of these results are doubtful; see the notes after them.", "values": {"powder_d_pm_per_V": 5.62, "largest_d_with_pump_and_harmonic_polarised_alike_pm_per_V": 7.68, "light_polarised_for_that_d": "at θ = 55° from z and φ = 45° from x", "d_pm_per_V": {"d14": -6.65}, "refractive_indices_for_light_polarised": {"across c": 1.959, "along c": 1.898}, "miller_ratio_pm_per_V": 0.268}, "structure": {"cell": {"a": 5.936, "c": 6.942}, "sites": [["K", "2a", 0, 0, 0], ["Ag", "4d", 0, 0.5, 0.25], ["As", "2b", 0, 0, 0.5], ["O", "8i", 0.1668, 0.1668, 0.6394]], "relaxed_in": "r²SCAN", "starting_structure": "a measured one from the Crystallography Open Database"}, "ground_state": {"method": "r²SCAN", "program": "dft", "energy_above_hull_meV_per_atom": 0, "magnetic_order": "none"}, "notes_on_the_results": {"notes": ["Miller's ratio is the powder's d over the cube of the mean linear susceptibility. The run bounds its own numerical error at 0.01 pm/V in an entry of d.", "A vibration at Γ is imaginary, at 36i cm⁻¹, so in r²SCAN the crystal would distort, unless zero-point motion or heat holds it. The values are for the structure as it stands."]}, "run_times": {"this_property": ["r²SCAN DFPT Raman tensors and χ⁽²⁾ with their ground state (8 atoms, 5×5×5 k-mesh, 6×6×6 k-mesh for the density and further k-points of its own for the field's response): 73 s on 16 vCPUs (AMD EPYC)."]}}